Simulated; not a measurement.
{"compound": "Ga(C12H22N3)H2", "formula": "C12H24GaN3", "g_per_mol": 280.1, "ligands_with_charges_guessed_from_their_bond_lengths": {"C12H22N3": "CN(C)Cc1ccc(CNC(C)(C)C)[n-]1, bound by 3 N in the start", "H": "[H-], bound by 1 H in the start"}, "crystal": "This packing is hypothetical. The start is the measured structure of Al(C12H22N3)H2 (at 150 K, Yu-Ling Lien et al., 2010, doi:10.1021/ic9016189; COD 4314438), with its Al replaced by Ga. A real crystal of the compound, if there is one, may pack or join in another way, which would probably make it less volatile. As it's used here, it's in C2/c and is made of molecules, with 4 C12H24GaN3 in a primitive cell.", "method": "Plane-wave PAW DFT in VASP 6.6.1, at 520 eV, without spin–orbit coupling. rev-vdW-DF2 relaxed the crystal, with its cell and in its starting symmetry unless a mode at Γ proved clearly unstable, and the free molecule. r²SCAN-D4, r²SCAN+rVV10 and, in all but the dearest crystals, PBE0-D4 are single points on those structures. The compound is taken to stay this crystal and to evaporate whole: melting, other crystal forms, the loss of a ligand and decomposition weren't calculated, so a value doesn't show that it can be sublimed. Each molecule is in a cube that keeps it over 9 Å from its images, with a dipole correction. The crystal's k-mesh is 3×2×1 for its energies, in a primitive cell of 6.5×11.8×19.6 Å, and repeats over at least 10.5 Å for its relaxation. PBE0's exact exchange is cut off at 7 Å in both phases. No larger or smaller molecule was tried in the vapour. Its vibrations weren't calculated, so it has no vapour pressure, and the crystal's stability is untested.", "known_errors": ["In a check against measurements, rev-vdW-DF2 met our marks for enthalpies and temperatures, but missed our mark for changes between like compounds. They're mostly halides, carbonyls, cyclopentadienyls and β-diketonates, with no amide or alkoxide. Some vibrations, single points and gases' shapes were redone after its first scores.", "On 69 measured crystals the enthalpy's mean error was 13% in rev-vdW-DF2, 13% in r²SCAN-D4, 19% in r²SCAN+rVV10 and 11% in PBE0-D4, with biases of +8%, +3%, +17% and +3%. Part of that is the measurements', as two of one compound differ by 13% on average, in the 39 that have several. In rev-vdW-DF2 the change between 92 like pairs was off by 14 kJ/mol (81% of its mean size), with the right sign in 40 of the 53 changes of 10 kJ/mol or more.", "On 29, the kelvins at which a measured pressure is reached were off by 8%, 12%, 8% and 12%, in that order of methods, and the pressures by a mean 1.0, 1.6, 1.0 and 1.7 powers of ten. For the 16 metal-organics, hypothetical packings included, log10 of the calculated pressure over the measured one averaged +1.2, +1.9, +0.1 and +2.4, and 9 M(acac)3's entropies of sublimation were 12 to 20% too high, which r²SCAN+rVV10's high enthalpies offset.", "Hypothetical packings were off by 24% in 25 enthalpies and 15% in 6 temperatures, in rev-vdW-DF2. The worst temperature, ZrBr4's, was off by -44%.", "A second DFT program, our DFT code, repeated 44 early crystals' static energies on the same structures. It differed by a mean 1.5% in r²SCAN+rVV10, but was always lower in rev-vdW-DF2: by 4 to 7% for compounds with carbon, and by up to 18% for halides.", "In small crystals, 680 eV (six tested) or finer grids (five) moved the static energies by 0.6% at most. Another 3 Å on the least vacuum and the mesh's least repeat (eleven) moved them by up to 0.3%, or 2% in SbI3. A larger cell for the vibrations moved six crystals' entropies by up to 1.6%, and their lowest optical modes by up to 7%, but in 39 whose first cell had forces of over 0.04 eV/Å it moved the entropy by up to 6%, and in 17 of those a low mode by 10 to 58%. ", "For a random 30 early molecules of over 35 atoms, a longer search of the gas's shapes, from another seed, gained at most 0.6 kJ/mol (0.3% of the static energy). "], "spin": {"net_unpaired_electrons": "0", "about": "No other spin of the crystal's own molecule was calculated."}, "sublimation": [{"change": "Ga(C12H22N3)H2, crystal → Ga(C12H22N3)H2, gas", "static_energy_kJ_per_mol": {"rev-vdW-DF2": 121.5, "r²SCAN-D4": 114.5, "r²SCAN+rVV10": 125.0, "PBE0-D4": 117.1, "range": "10.5 kJ/mol, 9% of their mean size"}, "enthalpy_at_298_K_kJ_per_mol_guessed_as_2RT_less": {"rev-vdW-DF2": 116.5, "r²SCAN-D4": 109.6, "r²SCAN+rVV10": 120.0, "PBE0-D4": 112.2, "range": "10.4 kJ/mol, 9% of their mean size"}}], "parts_of_the_first_static_energy_kJ_per_mol": {"parting_the_rigid_molecules_in_rev-vdW-DF2": 129.6, "their_relaxing_in_the_gas_in_rev-vdW-DF2": -8.1, "the_D4_term_of_r²SCAN-D4": 67.2, "the_D4_term_of_PBE0-D4": 109.5}, "in_rev-vdW-DF2": {"mean_bonds_Å": {"relaxed_crystal": {"Ga–N": 2.217}, "gas": {"Ga–N": 2.248}}, "crystal": {"density_g_per_cm3": 1.331, "short_contacts_between_molecules_Å": {"C···H": 2.34, "H···H": 1.97, "N···C": 3.37, "Ga···C": 4.28}, "space_group": "C2/c", "hall_symbol": "-C 2yc", "cell_Å_and_degrees": [22.602, 6.471, 19.616, 90.0, 103.047, 90.0], "fractional_sites": "Ga 0.6125 0.1219 0.4959; N 0.6752 0.2706 0.5593; N 0.6544 0.3232 0.4224; N 0.6056 0.0062 0.6118; C 0.7408 0.5239 0.6007; C 0.7305 0.4046 0.6585; C 0.7051 0.4357 0.5402; C 0.6899 0.2486 0.6304; C 0.5867 0.1865 0.3184; C 0.5634 0.5296 0.3654; C 0.6507 0.4957 0.3067; C 0.6911 0.4913 0.4638; C 0.6142 0.3869 0.3536; C 0.5571 0.1318 0.6296; C 0.5919 0.7844 0.6127; C 0.6651 0.0592 0.6581; H 0.7697 0.6592 0.6031; H 0.7508 0.4297 0.7138; H 0.6225 0.0789 0.3108; H 0.5573 0.2209 0.2667; H 0.5589 0.1081 0.3501; H 0.5321 0.5615 0.3146; H 0.5809 0.6791 0.3881; H 0.5374 0.4576 0.4003; H 0.6692 0.6443 0.3295; H 0.6212 0.5290 0.2550; H 0.6886 0.3983 0.2989; H 0.7334 0.5180 0.4458; H 0.6646 0.6359 0.4553; H 0.5141 0.1018 0.5918; H 0.5684 0.2967 0.6267; H 0.5515 0.0971 0.6832; H 0.5869 0.7326 0.6650; H 0.6288 0.6952 0.5983; H 0.5491 0.7534 0.5744; H 0.6955 0.9252 0.6572; H 0.6613 0.0799 0.7131; H 0.6849 0.2159 0.4114; H 0.5465 0.2110 0.4817; H 0.6300 0.9064 0.4702"}, "gas": {"Ga(C12H22N3)H2": {"search": "The learned potential OrbMol-v2 relaxed 16 shaken starts, with any groups turned, and no other isomer tried. DFT relaxed the shape that it has in the crystal's start, and the potential's lowest. They ended within 0.3 kJ/mol.", "ligand_atoms_at_bonding_distance": "Ga has 2 H and 3 N", "dipole_D": 1.95, "structure_Å": "Ga -0.196 0.873 -0.442; N -0.544 -0.477 0.873; N 0.951 -1.122 -1.203; N -1.556 1.961 1.216; C -0.437 -2.368 2.067; C -1.450 -1.532 2.629; C 0.100 -1.674 0.987; C -1.487 -0.377 1.856; C 1.464 -0.294 -3.422; C 3.248 -0.314 -1.666; C 2.454 -2.476 -2.684; C 1.228 -1.907 0.030; C 2.038 -1.068 -2.230; C -0.633 2.495 2.228; C -2.410 3.022 0.677; C -2.354 0.840 1.782; H -0.132 -3.350 2.425; H -2.085 -1.765 3.481; H 0.562 -0.790 -3.817; H 2.204 -0.241 -4.234; H 1.190 0.731 -3.131; H 3.744 -0.875 -0.860; H 2.946 0.668 -1.274; H 3.989 -0.161 -2.465; H 3.200 -2.412 -3.491; H 1.587 -3.038 -3.069; H 2.902 -3.053 -1.862; H 1.358 -2.986 -0.171; H 2.182 -1.536 0.445; H -0.013 1.677 2.620; H -1.189 2.958 3.068; H 0.021 3.249 1.769; H -3.052 2.610 -0.114; H -1.779 3.811 0.241; H -3.048 3.476 1.461; H -3.204 0.679 1.092; H -2.779 1.113 2.769; H 0.126 -1.542 -1.650; H 1.045 1.803 -0.242; H -1.227 0.956 -1.618"}}}, "run_times": ["r²SCAN single point on a molecule, to choose its spin, in VASP (40 atoms): 78 s on 16 vCPUs (AMD EPYC).", "rev-vdW-DF2 relaxation of a crystal and its cell in VASP (160 atoms): 943 s on 16 vCPUs (Intel Xeon).", "single points on a crystal, up to r²SCAN+rVV10, in VASP (160 atoms): 1,219 s on 16 vCPUs (AMD EPYC).", "single points on a crystal, up to PBE0, in VASP (160 atoms): 4,998 s on 32 vCPUs (Intel Xeon).", "rev-vdW-DF2 single point on a molecule in its crystal's shape, in VASP (40 atoms): 172 s on 16 vCPUs (AMD EPYC).", "a search of a molecule's shapes, with the learned potential OrbMol-v2 (40 atoms): 42 s on 8 vCPUs (Intel Xeon).", "rev-vdW-DF2 relaxation of a molecule in VASP, 2 runs (40 atoms): 658 to 731 s each on 16 vCPUs (AMD EPYC).", "single points on a molecule, up to r²SCAN+rVV10, in VASP (40 atoms): 406 s on 16 vCPUs (AMD EPYC).", "single points on a molecule, up to PBE0, in VASP (40 atoms): 468 s on 16 vCPUs (AMD EPYC)."]}